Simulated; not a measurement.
{"formula": "La2Ni4PtSb3", "space_group": "P-4m2", "property": "Bader charges", "method": {"name": "r²SCAN, with Bader's analysis of the density", "program": "our DFT code", "known_error": "In our tests on over 100 crystals, our DFT code's and VASP's mean charges of an element differed by 0.01 e in the median, and by about 0.3 e at most, in perchlorates, where our DFT code's match a calculation with all the electrons."}, "notes": ["Sites are numbered by element in the order of the structure's list, and are given only where an element's atoms differ by 0.05 e or more.", "A Bader charge is not an oxidation state: in a salt it's usually smaller, and in an alloy it also counts how the atoms share the space.", "Our own script averages the atoms' charges, and gives any maximum of the density on a bond between two like atoms of a non-metal or metalloid to those atoms.", "Electrons between the atoms, as in an electride, count as an atom's unless the density has a maximum there.", "The values leave out spin–orbit coupling."], "values": {"mean_charges_e": {"La": 1.58, "Ni": -0.3, "Pt": -0.94, "Sb": -0.34}, "charges_of_unlike_sites_e": {"Sb1": -0.11, "Sb2": -0.46}, "mean_basin_volumes_Å3": {"La": 21.4, "Ni": 14.6, "Pt": 22.4, "Sb": 23.5}}, "structure": {"cell": {"a": 4.387, "c": 10.099}, "sites": [["La", "2g", 0, 0.5, 0.2506], ["Ni", "1a", 0, 0, 0], ["Ni", "1b", 0.5, 0.5, 0], ["Ni", "2g", 0, 0.5, 0.6253], ["Pt", "1c", 0.5, 0.5, 0.5], ["Sb", "1d", 0, 0, 0.5], ["Sb", "2g", 0, 0.5, 0.873]], "relaxed_in": "r²SCAN", "starting_structure": "a calculated one from the Alexandria database"}, "ground_state": {"method": "r²SCAN", "program": "our DFT code", "energy_above_hull_meV_per_atom": 51, "magnetic_order": "none"}, "run_times": {"this_property": ["Our DFT code, r²SCAN single point with Bader charges (10 atoms, 486 k-points): 63 s on 4 vCPUs (AMD EPYC)."]}}